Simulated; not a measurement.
{"formula": "Ti4Ta2Au3C3", "space_group": "C2/c", "property": "orbital make-up of the electronic states", "method": {"name": "r²SCAN, with Löwdin's projections of the states", "program": "our DFT code", "known_error": "In our tests on 61 crystals, our DFT code and VASP agreed within 0.05 eV on a centre and 1 point on a share nine times in ten, but another choice of orbitals often changes a share by 10 to 60% of itself, and typically moves a centre by 0.1 eV, or by 0.3 for an early metal's d and 0.7 for a metal's p."}, "notes": ["Our DFT code projects the states on free atoms' orbitals, made orthogonal by Löwdin's method, and our own script averages over energy, so counts and shares are approximate.", "A shell's centre is the mean energy of the middle 80% of its filled states, over all its element's atoms, and its marks are the means around their 10% and 90% points. Its count includes its share of the bonds, so a formally empty shell has one too.", "Energies are from the Fermi level, and states are counted down to −12 eV, or −17 for Ti 3d, Ta 5d and C 2p. A shell may have gaps between its marks, so its centre is a mean and needn't be a level. Weight in a distant band can pull a mark far out, and the centre too.", "Densities of states are of both spins, and are converged to about 5%, except beside narrow peaks and in dips. Those at the Fermi level are averaged over about 0.1 eV, so beside a steep edge they take in its tail.", "The rest of the states lies in shells that aren't named, such as most elements' outer s, or in no orbital, as between the atoms. Most metals' empty p shells aren't projected on, so their neighbours' counts and shares take in part of that weight.", "These states are calculated without spin–orbit coupling, which would split Au 5d and Ta 5d."], "values": {"filled_shells": {"Ti 3d": {"electrons_per_atom": 2.8, "centre_eV": -2.42, "lower_mark_eV": -6.6, "upper_mark_eV": -0.3}, "Ta 5d": {"electrons_per_atom": 3.9, "centre_eV": -3.21, "lower_mark_eV": null, "upper_mark_eV": -0.4}, "Au 5d": {"electrons_per_atom": 9.6, "centre_eV": -4.76, "lower_mark_eV": -5.9, "upper_mark_eV": -3.1}, "C 2p": {"electrons_per_atom": 3.4, "centre_eV": -4.01, "lower_mark_eV": -5.8, "upper_mark_eV": -2.7}}, "states_at_the_fermi_level_per_eV_per_atom": 0.42, "mean_states_per_eV_per_atom_in_ranges_from_the_fermi_level": {"−1.5 to 0 eV": 0.64, "−0.3 to 0 eV": 0.65, "0 to 0.3 eV": 0.35, "0 to 1.5 eV": 0.48}, "shares_at_the_fermi_level_percent": {"Ti 3d": 54, "Ta 5d": 19, "Au 5d": 6, "C 2p": 4, "the rest": 16}, "states_at_the_fermi_level_per_eV_per_atom_of_its_element": {"Ti 3d": 0.68, "Ta 5d": 0.48, "Au 5d": 0.1, "C 2p": 0.073}}, "structure": {"cell": {"a": 9.268, "b": 5.353, "c": 14.022, "beta": 102.72}, "sites": [["Ti", "8f", 0.1117, 0.0811, 0.0853], ["Ti", "8f", 0.2205, 0.0845, 0.4147], ["Ta", "8f", 0.0554, 0.4156, 0.9132], ["Au", "4e", 0, 0.9232, 0.25], ["Au", "8f", 0.1693, 0.4141, 0.2491], ["C", "4c", 0.25, 0.25, 0], ["C", "8f", 0.0835, 0.2497, 0.5]], "relaxed_in": "r²SCAN", "starting_structure": "a calculated one from the Open Quantum Materials Database"}, "ground_state": {"method": "r²SCAN", "program": "our DFT code", "energy_above_hull_meV_per_atom": 51, "magnetic_order": "none"}, "notes_on_the_results": {"notes": ["Part of Ta 5d lies far down, among the s bands, which pull its lower mark down to −8.0 eV, so that isn't given as a value.", "Within 1.5 eV of the Fermi level the density of states, per eV and atom and averaged over about 0.1 eV, is highest (0.81) at −0.30 eV. It stays above half of that from −1.53 to +0.03 eV, which reaches beyond those 1.5 eV. Within 1.5 eV of the Fermi level it is lowest (0.32) at +0.15 eV."]}, "run_times": {"this_property": ["Our DFT code, r²SCAN single point with density of states (24 atoms, 192 k-points, 980-point k-mesh for the density of states): 3.0 min on 16 vCPUs (Intel Xeon)."]}}